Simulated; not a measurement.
{"formula": "NiOsF6", "space_group": "R-3", "property": "Bader charges", "method": {"name": "r²SCAN+U (U = 2.4 eV on Ni), with Bader's analysis of the density", "program": "our DFT code", "known_error": "In our tests on over 100 crystals, our DFT code's and VASP's mean charges of an element differed by 0.01 e in the median, and by about 0.3 e at most, in perchlorates, where our DFT code's match a calculation with all the electrons."}, "notes": ["A Bader charge is not an oxidation state: in a salt it's usually smaller, and in an alloy it also counts how the atoms share the space.", "Our own script averages the atoms' charges, and gives any maximum of the density on a bond between two like atoms of a non-metal or metalloid to those atoms.", "The values leave out spin–orbit coupling.", "The remaining notes are on the crystal's structure and ground state.", "The magnetic orders were compared without spin–orbit coupling, which is strong on Os, and can change which is lowest.", "r²SCAN+U can choose the wrong magnetic order, or give one to a crystal that really has none."], "caution": "The crystal's structure or ground state is in some doubt; see the notes after the results.", "structure": {"cell": {"a": 4.963, "c": 13.821}, "sites": [["Ni", "3a", 0, 0, 0], ["Os", "3b", 0, 0, 0.5], ["F", "18f", 0.0073, 0.3584, 0.2496]], "relaxed_in": "r²SCAN+U (U = 2.4 eV on Ni)", "starting_structure": "a calculated one, made by putting other elements into a structure from the Materials Project or the Crystallography Open Database and relaxing it with the learned potential PET-OMat"}, "values": {"mean_charges_e": {"Ni": 1.54, "Os": 2.39, "F": -0.66}, "mean_basin_volumes_Å3": {"Ni": 8.7, "Os": 11.8, "F": 13.0}}, "ground_state": {"method": "r²SCAN+U", "program": "our DFT code", "energy_above_hull_meV_per_atom": 8, "magnetic_order": "antiferromagnetic"}, "notes_on_the_results": {"notes": ["The remaining notes are on the crystal's structure and ground state.", "In its magnetic order, a distortion strains the crystal by up to 0.9% and shifts atoms by up to 0.03 Å, which is averaged out in the structure that is given.", "The crystal has moments on Os, which has no U, and in our tests on such compounds the gap in r²SCAN+U was typically a third of HSE06's."]}, "run_times": {"this_property": ["Our DFT code, r²SCAN+U single point with Bader charges (16 atoms, 256 k-points, spin-polarised): 77 s on 16 vCPUs (Intel Xeon)."]}}